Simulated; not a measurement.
{"formula": "RaNiO2", "space_group": "Cmcm", "property": "band gap", "method": {"name": "HSE06, without phonons or spin–orbit coupling, but for the values that name the coupling", "program": "dft", "known_error": "In our tests on eight compounds of Cr, Fe, Co or Ni without moments, HSE06's gap was always wider than the measured one, by 0.5 to 2.3 eV, about as much as it lay above plain r²SCAN's."}, "notes": ["If this gap lies between the filled and the empty d levels of Ni, HSE06 may overstate it, since in pyrite it sets such levels over 1 eV farther apart than GW does (Zhang and Jiang, 2021, Front. Chem. 9, 747972).", "The remaining notes are on the crystal's structure and ground state.", "Nearly all the compounds of Ra from which the hull is built are copies of like elements' compounds, so a missing competing phase is likelier than usual."], "values": {"band_gap_eV": 2.67, "gap_type": "direct", "valence_top_at": "Γ", "conduction_bottom_at": "Γ", "least_direct_gap_eV": 2.67, "band_gap_with_spin_orbit_eV": 2.67}, "structure": {"cell": {"a": 5.831, "b": 9.571, "c": 4.792}, "sites": [["Ra", "4c", 0, 0.3447, 0.25], ["Ni", "4a", 0, 0, 0], ["O", "8g", 0.2157, 0.0767, 0.25]], "relaxed_in": "r²SCAN+U (U = 2.4 eV on Ni)", "starting_structure": "a guess, made by putting other elements into another crystal's structure, with its cell estimated from like compounds, by learned potentials and a fit to DFT's volumes"}, "ground_state": {"method": "r²SCAN+U", "program": "dft", "energy_above_hull_meV_per_atom": 0, "band_gap_eV": 1.81, "band_gap_with_spin_orbit_eV": 1.8, "magnetic_order": "none"}, "notes_on_the_results": {"notes": ["Spin–orbit coupling doesn't change the gap in r²SCAN on this structure, and so is taken not to change HSE06's."]}, "run_times": {"this_property": ["HSE06 single point with band energies (8 atoms, 64 k-points, bands at 1 k-point): 14 s on 16 vCPUs (Intel Xeon).", "r²SCAN single point, 2 runs (8 atoms): 10 s (72 k-points) and 23 s (288 k-points) on 4 vCPUs (Intel Xeon).", "r²SCAN single point with band energies, 2 runs (8 atoms, 160 k-points): 19 s (bands at 26 k-points) and 37 s (bands at 172 k-points) on 4 vCPUs (Intel Xeon).", "r²SCAN+SOC single point with band energies (8 atoms, 120 k-points, with a search for the band edges over many further k-points): 2.0 min on 16 vCPUs (Intel Xeon).", "Together these used 42 vCPU-minutes.", "Of these, the runs added for a hybrid functional (methods run: HSE06) used 3.7 vCPU-minutes.", "Of these, the runs added for a study of the band edges with spin–orbit coupling (methods run: r²SCAN, r²SCAN+SOC) used 38 vCPU-minutes.", "A calculation may also rest on runs that weren't added for it."]}}